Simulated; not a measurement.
{"formula": "PBr7", "space_group": "Pnma", "property": "electronic permittivity and Born charges", "method": {"name": "HSE06 perturbation theory, with the ions held, on the structure from r²SCAN+rVV10", "program": "dft", "known_error": "In our tests of HSE06 on 19 crystals without moments, the electronic permittivity was typically 2% from the measured one, and at worst 35% too low."}, "notes": ["The indices and the reflectance, at normal incidence, hold well below the gap and above the vibrations, and the polarisability is by Clausius and Mossotti's relation. A single permittivity is a mean over directions, and the single index and the reflectance follow from the mean electronic permittivity. The principal indices are listed lowest first, and the birefringence is their spread.", "Tensors have x along a and y in the plane of a and b, and a Born tensor is that of the atom at its site's listed position, with a row for each direction of the field. An element's sites are numbered in the structure's order.", "The structure's stability wasn't tested in HSE06.", "The remaining notes are on the crystal's structure and ground state.", "The gap of a halide in r²SCAN+rVV10 is typically 25 to 35% too narrow, by our tests."], "caution": "Some of these results are doubtful; see the notes after them.", "values": {"electronic_permittivity": 4.52, "refractive_index": 2.13, "principal_refractive_indices": [1.951, 2.135, 2.277], "birefringence": 0.326, "reflectance_below_the_gap": 0.13, "electronic_polarisability_Å3_per_formula_unit": 33.1, "electronic_permittivity_tensor": [[5.19, 0, 0], [0, 3.81, 0], [0, 0, 4.56]], "born_charges_e": [{"site": "P", "mean": 2.19, "tensor": [[2.31, 0, 0.21], [0, 2.13, 0], [0.17, 0, 2.14]]}, {"site": "Br1", "mean": -0.05, "tensor": [[-0.44, 0, 0.55], [0, -0.4, 0], [0.24, 0, 0.69]]}, {"site": "Br2", "mean": -2.29, "tensor": [[-3.02, 0, 0.36], [0, -1.45, 0], [0.5, 0, -2.4]]}, {"site": "Br3", "mean": -0.82, "tensor": [[-1.67, 0, -0.59], [0, -0.3, 0], [-0.71, 0, -0.5]]}, {"site": "Br4", "mean": 1.02, "tensor": [[2.85, 0, 2.18], [0, -0.3, 0], [2.08, 0, 0.51]]}, {"site": "Br5", "mean": -0.43, "tensor": [[-0.68, 0, 0.44], [0, -0.21, 0], [0.23, 0, -0.41]]}, {"site": "Br6", "mean": 0.19, "tensor": [[0.33, -0.66, -0.56], [-0.68, 0.26, 0.45], [-0.31, 0.29, -0.01]]}]}, "structure": {"cell": {"a": 9.432, "b": 7.595, "c": 14.328}, "sites": [["P", "4c", 0.1124, 0.25, 0.153], ["Br", "4c", 0.0708, 0.25, 0.3017], ["Br", "4c", 0.065, 0.25, 0.5232], ["Br", "4c", 0.0848, 0.25, 0.7985], ["Br", "4c", 0.3121, 0.25, 0.8766], ["Br", "4c", 0.4137, 0.25, 0.4223], ["Br", "8d", 0.2369, 0.0226, 0.1133]], "relaxed_in": "r²SCAN+rVV10", "starting_structure": "a measured one from the Crystallography Open Database"}, "ground_state": {"method": "r²SCAN+rVV10", "program": "dft", "energy_above_hull_meV_per_atom": 0, "magnetic_order": "none"}, "notes_on_the_results": {"notes": ["Those differ slightly, which adds to the error of any difference between the runs, and can by itself fail a check.", "The field's first k-mesh was too coarse, so HSE06's response is from a finer one.", "The remaining notes are on the crystal's structure and ground state.", "Its volume ends 6% smaller than in the measured structure from which it began. The calculation leaves out thermal and zero-point expansion."]}, "run_times": {"this_property": ["HSE06 single point (32 atoms, 4 k-points): 27 s on 16 vCPUs (Intel Xeon).", "HSE06 DFPT permittivity and Born charges with their ground state (32 atoms, 4 k-points): 18 min on 32 vCPUs (Intel Xeon).", "r²SCAN DFPT permittivity and Born charges with their ground state (32 atoms, 4 k-points): 83 s on 16 vCPUs (Intel Xeon).", "r²SCAN DFPT permittivity and Born charges with their ground state (32 atoms, 18 k-points, further k-points of its own for the field's response): 74 s on 16 vCPUs (Intel Xeon).", "HSE06 DFPT permittivity and Born charges with their ground state (32 atoms, 16 k-points, further k-points of its own for the field's response): 4.8 min on 32 vCPUs (Intel Xeon).", "Together these used 13 vCPU-hours."]}}